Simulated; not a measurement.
{"formula": "NiCu", "space_group": "R-3m", "property": "Bader charges", "method": {"name": "r²SCAN, with Bader's analysis of the density", "program": "our DFT code", "known_error": "In our tests on over 100 crystals, our DFT code's and VASP's mean charges of an element differed by 0.01 e in the median, and by about 0.3 e at most, in perchlorates, where our DFT code's match a calculation with all the electrons."}, "notes": ["A Bader charge is not an oxidation state: in a salt it's usually smaller, and in an alloy it also counts how the atoms share the space.", "Our own script averages the atoms' charges, and gives any maximum of the density on a bond between two like atoms of a non-metal or metalloid to those atoms.", "Electrons between the atoms, as in an electride, count as an atom's unless the density has a maximum there.", "The remaining notes are on the crystal's structure and ground state.", "r²SCAN can give a metal moments that are too large, or that the real one lacks, and can choose the wrong order."], "caution": "The crystal's structure or ground state is in some doubt; see the notes after the results.", "structure": {"cell": {"a": 2.488, "c": 24.491}, "sites": [["Ni", "6c", 0, 0, 0.1265], ["Cu", "6c", 0, 0, 0.376]], "relaxed_in": "r²SCAN", "starting_structure": "a calculated one from the Alexandria database"}, "values": {"mean_charges_e": {"Ni": -0.01, "Cu": 0.01}, "mean_basin_volumes_Å3": {"Ni": 10.8, "Cu": 11.0}}, "ground_state": {"method": "r²SCAN", "program": "our DFT code", "energy_above_hull_meV_per_atom": 30, "magnetic_order": "antiferromagnetic", "kind_of_order_is_decided_in_this_method": false}, "notes_on_the_results": {"notes": ["The remaining notes are on the crystal's structure and ground state.", "The magnetic order is undecided, since the lowest states are too close to rank with confidence."]}, "run_times": {"this_property": ["Our DFT code, r²SCAN single point with Bader charges (8 atoms, 2,700 k-points, spin-polarised): 50 s on 16 vCPUs (AMD EPYC)."]}}